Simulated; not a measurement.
{"material": "amorphous SiO₂/largely crystalline HfO₂ with an oxide layer of 50% W and 50% Zr, at 10.9×10¹⁴ cations/cm²", "family": "thinner and thicker dipole layers between amorphous silica and largely crystalline hafnia", "design": {"dopant": "Zr", "codopant": "W", "share": 50, "cations": 12}, "added_cations_1e14_per_cm2": {"W": 5.44, "Zr": 5.44}, "method": "Learned potentials made this structure. NEP89 quenched the two films, and PET-MAD relaxed them, and then, with every mass set to 25 u, melted the middle of the stack at 5000 K, held it at 3200 K for 4.5 ps, cooled it to 1400 K in 9 ps and then to 100 K, and relaxed it. r²SCAN at 500 eV (PAW, Γ point, dipole correction) then relaxed it for up to 12 steps, towards 0.12 eV/Å. Atoms tagged 0 stayed where the potentials put them, and those tagged 2 moved as one body. The undoped stacks' and crystalline oxides' values were calculated beforehand in the DFT code, with the same PAW files. A threshold shift is the vacuum step of a blank, which is the same stack with a layer of HfO₂, less this stack's. The blank's layer has as many cations as this one. What HSE06 adds to the blank is taken from a blank with eight. No cell was tested for whether bonds still join the silica to the hafnia.", "check_against_measurements": "At this dose the method failed its check. With La, Al and Y, mean shifts from the blank were 0.37 V off, where predicting no shift gives 0.29, though the three came out in the measured order. From the stack with no layer, which wasn't the check's zero, they were 0.20 V off. The measured values were interpolated or scaled from other doses, and the other elements and quantities are unchecked at this one. No measured shift was compared for W. No measured shift was compared for Zr.", "limits": "There is no silicon channel, gate metal or fixed charge, and the layer was put at the interface by hand. The potentials have no explicit long-range electrostatics. PET-MAD's energies favour large dipoles more than r²SCAN's do, so it probably exaggerates differences between layers. The slab's free faces can set its gap. The melt's height is fixed by an assumed volume for each oxide, which the added thickness mostly repeats.", "note": "This is one small glass. Its step scatters from glass to glass by 0.6 to 1.2 V, depending on the layer, so only the mean of many is a prediction. A state's shares are as the DFT code divides it among the atoms, and another division would give other shares.", "zero_of_the_shifts": "The blank only adds HfO₂ to HfO₂, which should shift nothing, yet its vacuum step lies 0.41 ± 0.05 V from that of the stack with no layer, for an unknown cause. So the zero of these shifts is unsure by about that much, and those from the blank were mostly more negative than the measured ones. This layer's mean shift is negative from the blank and positive from the stack with no layer, so the calculation doesn't show which way it moves a threshold.", "threshold_shift_of_all_cells_V": {"mean": -0.16, "standard_error": 0.068, "cells": 128, "mean_from_the_stack_with_no_layer": 0.25}, "r2SCAN": {"vacuum_step_hafnia_less_silica_eV": -1.307, "slab_gap_eV": 3.058, "highest_filled_state_shares": {"O": 0.94, "Si": 0.0, "Hf": 0.01, "W": 0.01, "Zr": 0.03}, "lowest_empty_state_shares": {"O": 0.38, "Si": 0.01, "Hf": 0.0, "W": 0.55, "Zr": 0.06}, "threshold_shift_V": 0.164, "largest_force_left_eV_per_angstrom": 0.136, "dopants": {"W": {"effective_coordination_number": 4.29, "oxygen_bond_angstrom": 1.817, "share_of_its_oxygens_on_Si": 0.24, "share_of_its_oxygens_on_Hf": 0.08}, "Zr": {"effective_coordination_number": 5.02, "oxygen_bond_angstrom": 2.065, "share_of_its_oxygens_on_Si": 0.08, "share_of_its_oxygens_on_Hf": 0.32}}, "Si_O_Si_bridges": 44, "oxygens_on_one_Si": 8, "O_O_bonds": 0}, "structure_from_the_learned_potentials": {"cell_angstrom": [10.5, 10.5, 32.0], "elements": "O O O O O O Si O Si Si Si O O O O O Si Si Si O O O O O O Si Si Si O O O Si O O O O Si O O O O Si O O O O Si Si O O Si Si O O Si O O O O O Si Si Si Si O O O Si O O O Si O O Hf O O Hf O Hf O O O Hf O Hf O O O O Hf O Hf Hf Hf Hf O O O O O O Hf O O O Hf O Hf O O O O Hf O O Hf Hf O O O Hf O O Hf O Hf O O O Hf Hf O O O Hf Hf O O O O Hf O O O O O O O O O O O O O O O W O O W O O O Zr O W O O Zr O O W O O W Zr W O O O Zr Zr Zr O O", "tags": "101110011011010001010010011000100001011110010000100011110011111001010101211122122221221112212111211211222111121122221212211221122111221221112221111111111111111111111111111111111111111111", "positions_angstrom": [[7.992, 2.475, 10.228], [5.072, 6.774, 6.582], [4.487, 7.058, 9.976], [8.269, 4.697, 11.873], [0.704, 8.864, 12.216], [7.881, 7.636, 6.245], [1.552, 8.604, 6.588], [6.504, 8.35, 10.964], [3.25, 5.941, 9.775], [4.148, 9.952, 6.42], [7.148, 9.811, 11.14], [1.629, 6.333, 9.791], [2.979, 3.093, 6.49], [4.128, 3.788, 13.318], [3.766, 5.393, 8.312], [9.77, 1.144, 8.677], [4.413, 2.364, 6.721], [4.257, 0.054, 11.869], [8.202, 1.289, 9.081], [3.519, 4.841, 10.944], [1.189, 4.68, 8.071], [5.832, 3.13, 6.413], [2.639, 2.308, 14.882], [2.469, 7.542, 7.452], [9.342, 5.638, 5.524], [0.525, 10.197, 14.813], [3.981, 2.301, 13.991], [9.357, 4.074, 5.971], [6.7, 7.83, 8.437], [0.802, 9.751, 7.451], [9.356, 7.352, 10.915], [0.252, 5.694, 8.932], [4.373, 0.968, 5.873], [9.897, 6.681, 7.932], [2.63, 5.498, 5.989], [7.122, 6.028, 10.114], [3.447, 0.871, 8.874], [5.455, 1.89, 14.617], [0.208, 9.681, 9.913], [5.875, 3.656, 11.311], [9.689, 9.343, 15.014], [7.42, 2.819, 6.693], [1.883, 1.278, 8.691], [2.177, 6.995, 13.277], [0.444, 3.66, 5.883], [4.423, 2.023, 8.309], [1.805, 4.212, 6.614], [0.62, 0.262, 8.69], [5.906, 0.046, 11.928], [3.784, 10.035, 8.013], [9.432, 7.019, 6.392], [6.34, 7.835, 6.859], [3.732, 1.219, 12.829], [9.704, 5.032, 9.913], [6.11, 7.276, 9.845], [1.819, 9.273, 14.486], [8.34, 2.939, 5.285], [7.462, 1.465, 7.626], [3.464, 9.183, 12.334], [3.77, 0.474, 10.391], [4.699, 4.523, 12.0], [8.608, 5.876, 10.773], [2.093, 8.582, 13.014], [3.541, 6.37, 7.037], [8.438, 3.956, 7.369], [7.438, 0.002, 9.697], [2.795, 9.296, 5.715], [7.456, 3.303, 11.544], [5.598, 9.187, 6.295], [8.665, 9.696, 11.763], [0.24, 7.899, 5.848], [9.985, 8.885, 11.164], [7.737, 3.146, 24.697], [1.077, 1.344, 22.891], [2.424, 6.66, 22.646], [4.786, 3.036, 17.078], [7.736, 10.147, 24.698], [3.898, 1.392, 25.194], [6.364, 1.419, 22.945], [1.232, 6.641, 26.289], [7.78, 1.394, 26.654], [10.264, 6.643, 24.896], [10.264, 3.143, 24.898], [7.487, 3.178, 22.567], [2.527, 4.892, 26.666], [1.233, 3.141, 26.29], [1.162, 5.129, 22.338], [0.279, 7.984, 19.15], [8.881, 1.45, 23.059], [7.78, 4.893, 26.652], [6.487, 3.14, 26.284], [3.602, 8.478, 23.043], [9.15, 4.892, 25.182], [2.143, 3.153, 22.6], [4.807, 4.742, 21.339], [7.484, 10.139, 22.626], [0.086, 1.391, 26.71], [7.617, 7.682, 16.886], [0.864, 4.074, 13.942], [5.34, 1.39, 26.715], [10.243, 6.64, 16.246], [4.569, 1.533, 19.354], [1.233, 10.14, 26.29], [0.086, 4.892, 26.712], [2.486, 6.645, 24.708], [3.602, 4.841, 23.103], [10.05, 4.717, 21.101], [8.878, 4.86, 22.994], [4.895, 1.367, 21.53], [10.263, 10.141, 24.899], [2.134, 0.282, 18.243], [3.575, 1.29, 23.055], [5.011, 10.141, 24.902], [6.487, 6.64, 26.283], [2.527, 1.395, 26.667], [5.34, 8.39, 26.715], [4.995, 8.397, 21.415], [9.15, 1.392, 25.182], [1.162, 8.182, 22.19], [2.485, 3.146, 24.707], [7.738, 6.645, 24.697], [7.717, 6.755, 22.473], [5.325, 5.97, 12.516], [2.528, 8.394, 26.664], [3.899, 8.391, 25.193], [9.269, 6.674, 21.131], [10.062, 8.62, 20.889], [5.34, 4.891, 26.715], [7.779, 8.393, 26.652], [8.771, 3.096, 21.025], [2.172, 10.116, 22.485], [10.107, 1.405, 21.41], [0.086, 8.39, 26.712], [5.011, 3.141, 24.902], [0.775, 3.046, 21.109], [6.487, 10.14, 26.284], [9.151, 8.391, 25.182], [6.051, 10.188, 21.116], [6.679, 7.282, 20.611], [8.922, 8.47, 22.976], [5.011, 6.64, 24.901], [3.898, 4.891, 25.194], [2.485, 10.147, 24.708], [6.382, 8.343, 22.906], [0.665, 0.709, 16.108], [7.052, 5.928, 14.847], [6.026, 10.1, 18.004], [6.064, 2.998, 21.022], [7.513, 2.426, 12.922], [0.812, 10.304, 20.94], [5.29, 6.609, 17.523], [3.549, 10.14, 20.931], [2.709, 6.623, 18.558], [4.713, 8.388, 19.375], [6.873, 8.326, 13.894], [3.887, 6.589, 21.25], [2.276, 6.181, 16.142], [7.326, 2.201, 14.817], [5.133, 4.65, 19.286], [10.428, 5.081, 19.184], [3.645, 7.074, 17.075], [7.148, 2.346, 18.483], [8.8, 10.281, 21.109], [7.711, 0.837, 15.998], [8.682, 7.616, 15.215], [9.327, 2.498, 14.748], [1.008, 1.668, 17.93], [9.938, 1.329, 18.802], [7.171, 3.59, 15.751], [0.895, 6.044, 14.487], [3.577, 3.108, 21.245], [0.568, 0.937, 13.708], [0.647, 2.497, 14.804], [0.668, 3.062, 16.575], [6.408, 5.063, 22.488], [5.863, 6.883, 14.044], [6.688, 8.075, 18.588], [5.459, 2.991, 18.64], [1.89, 2.845, 18.786], [9.722, 6.647, 13.758], [3.494, 8.851, 17.06], [7.883, 0.465, 18.01], [4.011, 10.098, 18.724], [0.69, 6.445, 18.062], [8.324, 9.269, 18.865], [4.48, 7.165, 15.115]]}, "structure_after_r2SCAN": {"cell_angstrom": [10.5, 10.5, 32.0], "elements": "O O O O O O Si O Si Si Si O O O O O Si Si Si O O O O O O Si Si Si O O O Si O O O O Si O O O O Si O O O O Si Si O O Si Si O O Si O O O O O Si Si Si Si O O O Si O O O Si O O Hf O O Hf O Hf O O O Hf O Hf O O O O Hf O Hf Hf Hf Hf O O O O O O Hf O O O Hf O Hf O O O O Hf O O Hf Hf O O O Hf O O Hf O Hf O O O Hf Hf O O O Hf Hf O O O O Hf O O O O O O O O O O O O O O O W O O W O O O Zr O W O O Zr O O W O O W Zr W O O O Zr Zr Zr O O", "tags": "101110011011010001010010011000100001011110010000100011110011111001010101211122122221221112212111211211222111121122221212211221122111221221112221111111111111111111111111111111111111111111", "positions_angstrom": [[8.02, 2.459, 10.243], [5.072, 6.774, 6.582], [4.507, 7.071, 9.96], [8.323, 4.703, 11.894], [0.746, 8.969, 12.2], [7.881, 7.636, 6.245], [1.552, 8.604, 6.588], [6.512, 8.367, 10.967], [3.274, 5.943, 9.788], [4.148, 9.952, 6.42], [7.177, 9.822, 11.125], [1.647, 6.312, 9.798], [2.979, 3.093, 6.49], [4.318, 3.896, 13.376], [3.766, 5.393, 8.312], [9.77, 1.144, 8.677], [4.413, 2.364, 6.721], [4.317, 0.16, 11.875], [8.202, 1.289, 9.081], [3.603, 4.875, 10.974], [1.189, 4.68, 8.071], [5.832, 3.13, 6.413], [2.788, 2.453, 14.89], [2.469, 7.542, 7.452], [9.342, 5.638, 5.524], [0.619, 10.4, 14.743], [4.161, 2.41, 14.039], [9.357, 4.074, 5.971], [6.7, 7.83, 8.437], [0.802, 9.751, 7.451], [9.407, 7.354, 10.926], [0.252, 5.694, 8.932], [4.373, 0.968, 5.873], [9.897, 6.681, 7.932], [2.63, 5.498, 5.989], [7.158, 6.054, 10.131], [3.447, 0.871, 8.874], [5.608, 1.982, 14.715], [0.222, 9.67, 9.89], [5.953, 3.686, 11.317], [9.729, 9.622, 14.856], [7.42, 2.819, 6.693], [1.883, 1.278, 8.691], [2.208, 7.11, 13.224], [0.444, 3.66, 5.883], [4.423, 2.023, 8.309], [1.805, 4.212, 6.614], [0.62, 0.262, 8.69], [5.957, 0.094, 11.893], [3.784, 10.035, 8.013], [9.432, 7.019, 6.392], [6.34, 7.835, 6.859], [3.898, 1.346, 12.857], [9.709, 5.028, 9.908], [6.13, 7.284, 9.852], [1.858, 9.382, 14.476], [8.34, 2.939, 5.285], [7.462, 1.465, 7.626], [3.51, 9.306, 12.348], [3.78, 0.54, 10.403], [4.815, 4.592, 12.013], [8.64, 5.882, 10.792], [2.135, 8.7, 12.998], [3.541, 6.37, 7.037], [8.438, 3.956, 7.369], [7.454, -0.016, 9.67], [2.795, 9.296, 5.715], [7.521, 3.291, 11.578], [5.598, 9.187, 6.295], [8.696, 9.706, 11.735], [0.24, 7.899, 5.848], [10.018, 8.898, 11.158], [7.607, 3.732, 24.526], [0.984, 1.91, 22.722], [2.288, 7.234, 22.485], [4.972, 3.572, 16.936], [7.606, 10.733, 24.527], [3.768, 1.978, 25.024], [6.237, 1.986, 22.787], [1.103, 7.227, 26.119], [7.65, 1.98, 26.484], [10.135, 7.229, 24.725], [10.134, 3.729, 24.727], [7.379, 3.754, 22.408], [2.397, 5.478, 26.495], [1.103, 3.727, 26.119], [1.056, 5.681, 22.223], [0.407, 8.467, 19.05], [8.77, 1.992, 22.888], [7.65, 5.48, 26.482], [6.357, 3.727, 26.113], [3.484, 9.047, 22.89], [9.02, 5.478, 25.011], [2.072, 3.713, 22.43], [4.724, 5.331, 21.172], [7.38, 10.755, 22.417], [-0.043, 1.978, 26.54], [7.678, 8.12, 16.81], [0.999, 4.256, 13.825], [5.21, 1.977, 26.545], [10.281, 6.958, 16.178], [4.56, 2.04, 19.175], [1.103, 10.727, 26.12], [-0.044, 5.479, 26.541], [2.356, 7.231, 24.538], [3.504, 5.4, 22.933], [9.977, 5.298, 20.973], [8.768, 5.453, 22.843], [4.772, 1.929, 21.375], [10.133, 10.727, 24.728], [2.181, 0.652, 18.146], [3.454, 1.875, 22.883], [4.881, 10.728, 24.732], [6.357, 7.226, 26.113], [2.398, 1.981, 26.496], [5.21, 8.976, 26.544], [4.884, 8.928, 21.304], [9.02, 1.978, 25.012], [1.056, 8.729, 22.012], [2.355, 3.732, 24.536], [7.608, 7.231, 24.526], [7.618, 7.311, 22.304], [5.452, 6.047, 12.495], [2.398, 8.98, 26.493], [3.769, 8.977, 25.022], [9.17, 7.228, 20.955], [9.879, 9.182, 20.592], [5.21, 5.477, 26.544], [7.649, 8.979, 26.481], [8.688, 3.71, 20.889], [2.03, 10.644, 22.31], [10.026, 2.017, 21.253], [-0.044, 8.976, 26.541], [4.881, 3.727, 24.732], [0.704, 3.621, 20.94], [6.357, 10.726, 26.114], [9.021, 8.977, 25.011], [5.912, 10.728, 20.963], [6.536, 7.694, 20.525], [8.807, 9.152, 22.648], [4.882, 7.227, 24.73], [3.768, 5.477, 25.023], [2.355, 10.734, 24.537], [6.29, 8.918, 22.754], [0.754, 0.938, 16.015], [7.042, 6.195, 14.93], [6.186, 10.482, 18.063], [5.973, 3.545, 20.875], [7.595, 2.421, 12.949], [0.603, 10.833, 20.828], [5.354, 7.029, 17.386], [3.431, 10.672, 20.765], [2.813, 7.115, 18.424], [4.684, 8.848, 19.256], [6.981, 8.501, 13.759], [3.761, 7.147, 21.103], [2.315, 6.608, 16.055], [7.49, 2.331, 14.895], [5.149, 5.167, 19.145], [10.467, 5.593, 19.071], [3.722, 7.527, 16.917], [7.198, 2.804, 18.499], [8.522, 11.143, 20.692], [7.923, 1.203, 16.271], [8.735, 7.906, 15.156], [9.481, 2.616, 14.626], [1.069, 2.043, 17.805], [10.004, 1.768, 18.708], [7.368, 3.839, 15.62], [0.913, 6.223, 14.453], [3.498, 3.687, 21.056], [0.786, 1.099, 13.598], [0.797, 2.667, 14.663], [0.775, 3.345, 16.415], [6.304, 5.611, 22.358], [5.935, 7.087, 13.966], [6.675, 8.429, 18.49], [5.523, 3.494, 18.545], [1.936, 3.222, 18.666], [9.741, 6.826, 13.725], [3.664, 9.314, 16.876], [7.987, 0.856, 18.38], [4.075, 10.566, 18.591], [0.784, 6.916, 17.965], [8.417, 9.441, 18.975], [4.521, 7.491, 14.959]]}, "run_times": ["melt and quench of 2 cells with the learned potential PET-MAD, 64 runs (186 atoms): 4,592 to 6,851 s each on 4 vCPUs (AMD EPYC).", "r²SCAN relaxation, 128 runs (186 atoms): 148 to 1,033 s each on 16 vCPUs (AMD EPYC, Intel Xeon).", "HSE06 single point, 4 runs (186 atoms): 611 to 1,264 s each on 16 vCPUs (AMD EPYC, Intel Xeon)."]}